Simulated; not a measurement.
{"formula": "ScAl7N8", "space_group": "Cm", "property": "band gap", "method": {"name": "HSE06, without phonons or spin–orbit coupling, but for the values that name the coupling", "program": "dft"}, "notes": ["Whether the gap is direct is left open, since the calculated cell is nearly 4 copies of a smaller one, whose bands it folds together."], "structure": {"cell": {"a": 10.037, "b": 6.321, "c": 7.426, "beta": 132.42}, "sites": [["Sc", "2a", 0, 0, 0], ["Al", "2a", 0.0914, 0, 0.6677], ["Al", "2a", 0.5068, 0, 0.0055], ["Al", "2a", 0.5827, 0, 0.6645], ["Al", "4b", 0.2544, 0.253, 0.5017], ["Al", "4b", 0.3413, 0.2476, 0.1728], ["N", "2a", 0.2063, 0, 1.0004], ["N", "2a", 0.2828, 0, 0.6683], ["N", "2a", 0.7004, 0, 0.0034], ["N", "2a", 0.762, 0, 0.6476], ["N", "4b", 0.0329, 0.2643, 0.1804], ["N", "4b", 0.4455, 0.2523, 0.5033]], "relaxed_in": "r²SCAN", "starting_structure": "an ordered model of a disordered alloy, made by putting other elements into a structure from the Materials Project or the Crystallography Open Database and relaxing it with the learned potential PET-OMat"}, "values": {"band_gap_eV": 5.35, "gap_type": null, "least_direct_gap_eV": null, "band_gap_with_spin_orbit_eV": 5.34}, "ground_state": {"method": "r²SCAN", "program": "dft", "energy_above_hull_meV_per_atom": 84, "band_gap_eV": 4.65, "magnetic_order": "none"}, "notes_on_the_results": {"notes": ["The gap with spin–orbit coupling is HSE06's, less the 0.01 eV that the coupling takes from the gap in r²SCAN on this structure."], "on_the_method": {"known_error": "In our tests on crystals other than halides to which it gave 4 to 6 eV, HSE06 missed 14 measured band gaps by 0.4 eV on average, nearly always too narrow, and 28 edges of absorption by as much, either way."}}, "run_times": {"this_property": ["HSE06 single point with band energies (16 atoms, 32 k-points, bands at 3 k-points): 11 s on 16 vCPUs (AMD EPYC).", "r²SCAN+SOC single point with band energies (16 atoms, 63 k-points, with a search for the band edges over many further k-points): 22 s on 16 vCPUs (AMD EPYC).", "Together these used 8.8 vCPU-minutes.", "Of these, the runs added for a study of the band edges with spin–orbit coupling (methods run: r²SCAN+SOC) used 5.9 vCPU-minutes.", "A calculation may also rest on runs that weren't added for it."]}}